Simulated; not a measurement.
{"formula": "SbBr5Cl6", "space_group": "P-1", "property": "band gap", "method": {"name": "HSE06, without phonons or spin–orbit coupling, but for the values that name the coupling", "program": "dft", "known_error": ""}, "notes": ["HSE06's band edges were sought on its k-mesh, at points where the ground state's bands lie at or near their edges, and where its own levels pointed to a narrower gap. So a place that symmetry doesn't fix is usually taken from those bands, and is only rough.", "The change that spin–orbit coupling makes to the gap is from HSE06 made self-consistent with it.", "Coordinates of k are in the reciprocal axes of the conventional cell."], "values": {"band_gap_eV": 2.54, "gap_type": "indirect", "valence_top_at": "zone-boundary point k = (0.5, 0, 0)", "conduction_bottom_at": "near k = (−0.13, 0.11, 0.07)", "least_direct_gap_eV": 2.63, "least_direct_gap_at": "near k = (−0.24, 0.13, 0.04)", "band_gap_with_spin_orbit_eV": 2.52, "least_direct_gap_with_spin_orbit_eV": 2.59}, "structure": {"cell": {"a": 6.871, "b": 7.668, "c": 7.245, "alpha": 89.62, "beta": 109.93, "gamma": 93.77}, "sites": [["Sb", "1a", 0, 0, 0], ["Br", "1g", 0, 0.5, 0.5], ["Br", "2i", 0.358, 0.587, 0.7445], ["Br", "2i", 0.4682, 0.666, 0.2784], ["Cl", "2i", 0.1017, 0.3017, 0.0312], ["Cl", "2i", 0.2221, 0.9596, 0.8163], ["Cl", "2i", 0.2809, 0.9535, 0.3098]], "relaxed_in": "r²SCAN+rVV10", "starting_structure": "a calculated one from the Open Quantum Materials Database"}, "ground_state": {"method": "r²SCAN+rVV10", "program": "dft", "energy_above_hull_meV_per_atom": 0, "band_gap_eV": 1.64, "band_gap_with_spin_orbit_eV": 1.63, "magnetic_order": "none"}, "run_times": {"this_property": ["HSE06 single point with band energies, 2 runs (12 atoms): 22 s (12 k-points, bands at 3 k-points) and 49 s (36 k-points, bands at 8 k-points) on 16 vCPUs (Intel Xeon).", "HSE06+SOC single point with band energies (12 atoms, 12 k-points, bands at 3 k-points): 2.4 min on 16 vCPUs (Intel Xeon).", "Together these used 57 vCPU-minutes."]}}